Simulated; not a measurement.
{"formula": "Ba7Cl2F12", "space_group": "P-6", "property": "phonon spectrum", "method": {"name": "harmonic phonons by finite displacements in r²SCAN", "program": "The DFT code for the forces and phonopy 4.13 for the interpolation, with our own scripts for the force constants and sums", "known_error": "In our tests of r²SCAN on insulators without moments, the highest optical frequency at Γ, without any longitudinal shift, was typically 1.3% from the measured one (91 crystals) and the entropy at 298 K 1.2% (62), with nine in ten within about 6 and 4%, but one soft polar mode was 30% too low."}, "notes": ["The force constants are from frozen waves at 4 distinct wavevectors, on a superlattice that is at least 8 Å across.", "The LO–TO splitting is from Born charges and ε∞ found by perturbation theory with r²SCAN.", "The optical frequencies at Γ are without the shift of the longitudinal modes.", "On a superlattice under 10 Å across the displacements may be off by 5% or more, since it has few of the long waves on which they rest.", "The sums over the modes are given whether or not the crystal survives to each temperature, and leave out anharmonicity and thermal expansion.", "An instability between the calculated wavevectors could be missed, as could a weak one to a uniform strain.", "The Debye temperature is that of a Debye spectrum with the same mean frequency, and can lie far from the usual one, which rests on the sound waves.", "The dispersion's lines are in the reciprocal axes of the conventional cell, and run from Γ up to the wave that doubles the primitive cell. A point with * is interpolated, which is least sure for the lowest branches, and can make a real mode imaginary. At ζ = 0 the longitudinal modes have their shift for that direction. On a superlattice under 10 Å across, a low mode with * can be off by half or more, as one was in our test of HfVGe.", "The remaining notes are on the crystal's structure and ground state.", "The gap of a halide in r²SCAN is typically 25 to 35% too narrow, by our tests."], "values": {"has_imaginary_modes": false, "highest_frequency_cm-1": 355, "optical_frequencies_at_gamma_cm-1": [42, 60, 60, 67, 73, 73, 74, 74, 80, 80, 87, 87, 112, 112, 124, 125, 125, 126, 128, 128, 132, 134, 134, 137, 140, 143, 143, 151, 151, 165, 188, 194, 194, 195, 195, 201, 201, 213, 213, 221, 221, 222, 229, 229, 230, 235, 245, 250, 250, 250, 252, 252, 259, 259, 298, 298, 312, 319, 319, 340], "highest_longitudinal_frequency_at_gamma_cm-1": 355, "frequencies_at_zone_boundary_cm-1": {"M": [33, 37, 39, 42, 48, 57, 57, 67, 70, 73, 74, 77, 79, 81, 101, 103, 116, 118, 120, 121, 126, 128, 134, 136, 137, 139, 139, 143, 144, 148, 153, 156, 167, 191, 194, 195, 197, 198, 200, 208, 213, 215, 219, 224, 227, 230, 231, 236, 242, 248, 249, 250, 252, 253, 254, 258, 288, 298, 304, 311, 330, 337, 354], "L": [65, 68, 69, 73, 76, 76, 81, 83, 84, 89, 92, 97, 100, 103, 104, 105, 115, 124, 126, 127, 128, 133, 135, 136, 139, 140, 142, 142, 147, 151, 163, 165, 168, 178, 181, 185, 188, 196, 198, 202, 203, 209, 215, 215, 217, 219, 221, 228, 231, 236, 236, 243, 250, 262, 269, 270, 293, 294, 300, 300, 306, 308, 312], "A": [71, 71, 72, 72, 76, 77, 81, 81, 86, 86, 89, 92, 92, 102, 106, 119, 119, 125, 127, 127, 128, 128, 135, 135, 138, 141, 141, 141, 145, 147, 163, 166, 166, 180, 180, 189, 189, 189, 198, 206, 206, 211, 214, 217, 217, 218, 218, 226, 236, 236, 246, 246, 248, 253, 269, 269, 289, 298, 304, 304, 305, 305, 308]}, "dispersion_cm-1": {"(ζ, 0, 0)": {"ζ = 0": [0, 0, 0, 42, 60, 60, 67, 73, 73, 74, 75, 80, 80, 87, 88, 112, 115, 124, 125, 126, 128, 128, 132, 132, 134, 137, 140, 143, 143, 144, 151, 154, 165, 188, 194, 195, 195, 201, 201, 205, 213, 219, 221, 222, 229, 229, 230, 235, 244, 245, 250, 250, 252, 252, 254, 259, 298, 298, 303, 312, 319, 340, 355], "ζ = 1/4*": [19, 20, 38, 42, 55, 57, 58, 62, 72, 73, 75, 79, 80, 94, 98, 106, 114, 118, 123, 124, 125, 128, 134, 135, 137, 138, 139, 143, 144, 146, 153, 155, 166, 190, 194, 194, 196, 200, 201, 207, 213, 217, 220, 224, 228, 229, 231, 236, 243, 246, 249, 250, 252, 253, 254, 259, 292, 298, 303, 312, 324, 340, 354], "ζ = 1/2": [33, 37, 39, 42, 48, 57, 57, 67, 70, 73, 74, 77, 79, 81, 101, 103, 116, 118, 120, 121, 126, 128, 134, 136, 137, 139, 139, 143, 144, 148, 153, 156, 167, 191, 194, 195, 197, 198, 200, 208, 213, 215, 219, 224, 227, 230, 231, 236, 242, 248, 249, 250, 252, 253, 254, 258, 288, 298, 304, 311, 330, 337, 354]}, "(ζ, ζ, 0)": {"ζ = 0": [0, 0, 0, 42, 60, 60, 67, 73, 73, 74, 75, 80, 80, 87, 88, 112, 115, 124, 125, 126, 128, 128, 132, 132, 134, 137, 140, 143, 143, 144, 151, 154, 165, 188, 194, 195, 195, 201, 201, 205, 213, 219, 221, 222, 229, 229, 230, 235, 244, 245, 250, 250, 252, 252, 254, 259, 298, 298, 303, 312, 319, 340, 355], "ζ = 1/3*": [35, 42, 42, 42, 45, 45, 54, 73, 76, 76, 77, 79, 80, 85, 89, 91, 113, 119, 125, 126, 126, 130, 133, 136, 137, 138, 138, 143, 144, 149, 153, 155, 167, 192, 194, 196, 197, 198, 200, 208, 212, 214, 220, 224, 227, 231, 231, 235, 241, 249, 250, 252, 252, 253, 253, 259, 286, 300, 305, 309, 332, 335, 353], "ζ = 1/2": [33, 37, 39, 42, 48, 57, 57, 67, 70, 73, 74, 77, 79, 81, 101, 103, 116, 118, 120, 121, 126, 128, 134, 136, 137, 139, 139, 143, 144, 148, 153, 156, 167, 191, 194, 195, 197, 198, 200, 208, 213, 215, 219, 224, 227, 230, 231, 236, 242, 248, 249, 250, 252, 253, 254, 258, 288, 298, 304, 311, 330, 337, 354]}, "(0, 0, ζ)": {"ζ = 0": [0, 0, 0, 43, 60, 60, 67, 73, 73, 74, 74, 80, 83, 87, 87, 112, 112, 124, 125, 125, 126, 128, 128, 132, 134, 134, 139, 143, 143, 151, 151, 165, 176, 188, 194, 194, 195, 195, 201, 213, 213, 214, 221, 221, 222, 229, 229, 235, 245, 250, 250, 250, 252, 252, 259, 259, 298, 298, 312, 319, 319, 326, 340], "ζ = 1/4*": [42, 42, 60, 69, 69, 73, 79, 79, 80, 86, 86, 89, 95, 95, 105, 116, 116, 118, 124, 124, 128, 128, 129, 132, 132, 132, 141, 141, 143, 156, 156, 162, 170, 184, 184, 190, 193, 195, 195, 206, 206, 211, 218, 218, 220, 229, 229, 234, 239, 239, 240, 251, 251, 256, 275, 275, 299, 299, 299, 306, 306, 311, 323], "ζ = 1/2": [71, 71, 72, 72, 76, 77, 81, 81, 86, 86, 89, 92, 92, 102, 106, 119, 119, 125, 127, 127, 128, 128, 135, 135, 138, 141, 141, 141, 145, 147, 163, 166, 166, 180, 180, 189, 189, 189, 198, 206, 206, 211, 214, 217, 217, 218, 218, 226, 236, 236, 246, 246, 248, 253, 269, 269, 289, 298, 304, 304, 305, 305, 308]}}, "density_of_states": {"bin_width_cm-1": 20, "percent_of_modes": [0, 1, 4, 9, 8, 6, 15, 7, 3, 9, 9, 8, 6, 4, 3, 6, 2, 0]}, "mean_frequency_cm-1": 172, "mean_frequency_by_element_cm-1": {"Ba": 106, "Cl": 136, "F": 217}, "debye_temperature_of_the_mean_frequency_K": 331, "widest_gap_cm-1": 11, "branch_groups": [{"branches": 56, "range_cm-1": [0, 275], "kinetic_energy_percent": {"F": 53, "Ba": 37, "Cl": 11}}, {"branches": 7, "range_cm-1": [286, 355], "kinetic_energy_percent": {"F": 93}}], "zero_point_energy_meV_per_atom": 32.1, "vibrational_free_energy_meV_per_atom": {"50 K": 31, "100 K": 28, "200 K": 9, "298 K": -21, "600 K": -155, "1000 K": -391}, "vibrational_entropy_J_per_K_mol_atoms": {"50 K": 3.6, "100 K": 11.3, "200 K": 24.4, "298 K": 33.4, "600 K": 50.2, "1000 K": 62.8}, "isochoric_heat_capacity_J_per_K_mol_atoms": {"50 K": 7.1, "100 K": 15.4, "200 K": 21.6, "298 K": 23.3, "600 K": 24.5, "1000 K": 24.8}, "isochoric_specific_heat_at_298_K_J_per_g_K": 0.389, "mean_on_site_force_constant_N_per_m": {"Ba": 113, "Cl": 41, "F": 57}, "rms_displacement_along_one_axis_at_298_K_Å": {"Ba": 0.095, "Cl": 0.121, "F": 0.121}, "rms_displacement_along_one_axis_at_0_K_Å": {"Ba": 0.038, "Cl": 0.061, "F": 0.069}, "rms_displacement_by_axis_at_298_K_Å": {"Ba": {"c": 0.097, "perpendicular to c": 0.094}, "Cl": {"c": 0.115, "perpendicular to c": 0.123}, "F": {"c": 0.122, "perpendicular to c": 0.121}}}, "structure": {"cell": {"a": 10.638, "c": 4.166}, "sites": [["Ba", "1a", 0, 0, 0], ["Ba", "3j", 0.409, 0.1095, 0], ["Ba", "3k", 0.1128, 0.7112, 0.5], ["Cl", "1c", "1/3", "2/3", 0], ["Cl", "1f", "2/3", "1/3", 0.5], ["F", "3j", 0.1217, 0.2767, 0], ["F", "3j", 0.4314, 0.3688, 0], ["F", "3k", 0.0494, 0.4358, 0.5], ["F", "3k", 0.2159, 0.1179, 0.5]], "relaxed_in": "r²SCAN", "starting_structure": "a calculated one from the Materials Project"}, "ground_state": {"method": "r²SCAN", "program": "dft", "energy_above_hull_meV_per_atom": 2, "magnetic_order": "none"}, "notes_on_the_results": {"notes": ["The zone's boundary is listed only where a wave doubles the cell. The softest mode there has 88% of its kinetic energy on Ba and 11% on F, and moves the atoms mostly along c. Ba moves furthest."]}, "run_times": {"this_property": ["r²SCAN single point (21 atoms, 72 k-points): 23 s on 4 vCPUs (AMD EPYC).", "r²SCAN single point, 115 runs: from 10 s (21 atoms, 72 k-points) to 42 s (42 atoms, 36 k-points) on 16 vCPUs (AMD EPYC), summing to 46 min.", "r²SCAN DFPT permittivity and Born charges with their ground state (21 atoms, 54 k-points, further k-points of its own for the field's response): 19 s on 16 vCPUs (AMD EPYC).", "phonopy, phonon spectrum and thermal properties from given force constants (21 atoms): 4 s on 4 vCPUs (AMD EPYC).", "phonopy, phonon density of states from given force constants (21 atoms): 3 s on 4 vCPUs (AMD EPYC).", "phonopy, phonon dispersion from given force constants (21 atoms): 2 s on 4 vCPUs (AMD EPYC).", "Together these used 12 vCPU-hours."]}}